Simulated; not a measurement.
{"formula": "Ba2GdPuO6", "space_group": "Fm-3m", "property": "magnetic ground state among collinear orders", "method": {"name": "r²SCAN+U (U = 1 eV on Pu)", "program": "dft", "known_error": "Our tests don't give its error for the magnetic order of a compound of Np or Pu, and it can choose the wrong order, or give one to a crystal that really has none."}, "notes": ["The moments are spins alone, and a site's is that within a sphere whose radius is about 0.4 of its atom's shortest bond.", "The values with spin–orbit coupling rest on a further run, with no atom moved and the spins started along c. All the others leave it out. A small change in an actinide's spin doesn't show that the coupling matters little.", "The moments on plutonium are the spins alone, without the orbital moment, which opposes the spin and is usually as large or larger. The real moments on plutonium, and their order, may be quite different, or they may vanish."], "caution": "Some of these results are doubtful; see the notes after them.", "structure": {"cell": {"a": 8.763}, "sites": [["Ba", "8c", 0.25, 0.25, 0.25], ["Gd", "4a", 0, 0, 0], ["Pu", "4b", 0.5, 0.5, 0.5], ["O", "24e", 0.2572, 0, 0]], "relaxed_in": "r²SCAN+U (U = 1 eV on Pu)", "starting_structure": "a guess, made by putting other elements into another crystal's structure, and relaxing or resizing it with learned potentials"}, "values": {"magnetic_order": "antiferromagnetic", "kind_of_order_is_decided_in_this_method": true, "net_moment_μB_per_formula_unit": 0.0, "site_moments_μB": {"Gd": [6.82, -6.82], "Pu": [2.75, -2.75], "O": [0.03, -0.03]}, "with_spin_orbit": {"sizes_of_spin_moments_μB": {"Gd": 6.79, "Pu": 2.58}}, "without_it_on_the_same_k_points": {"sizes_of_spin_moments_μB": {"Gd": 6.82, "Pu": 2.75}}, "list_of_orders": [{"order": "the ground state's order (spins opposed in half of the Pu–Pu pairs at 6.20 Å and half of the Gd–Pu pairs at 4.38 Å)", "energy_meV_per_magnetic_atom": -1.2}, {"order": "spins opposed in 2/3 of the Pu–Pu pairs at 6.20 Å and 1/3 of the Gd–Pu pairs at 4.38 Å", "energy_meV_per_magnetic_atom": -0.2}, {"order": "parallel spins", "energy_meV_per_magnetic_atom": 0}, {"order": "Gd opposed to Pu (spins opposed in none of the Pu–Pu pairs at 6.20 Å and all of the Gd–Pu pairs at 4.38 Å)", "energy_meV_per_magnetic_atom": 1.2}]}, "ground_state": {"method": "r²SCAN+U", "program": "dft", "energy_above_hull_meV_per_atom": 0}, "notes_on_the_results": {"notes": ["By their coarse meshes of k-points, the list's energies can be several meV off.", "Pu spins are opposed in half of the Pu–Pu pairs at 6.20 Å and in all at 8.76 Å. Gd spins are opposed in half of the Gd–Gd pairs at 6.20 Å and in all at 8.76 Å. The spins form (111) layers 2.5 Å apart, two up and two down.", "This is the lowest state found from five collinear starts. The list's distances and energies, per Gd or Pu atom, are from rougher runs with fewer k-points, on the structure relaxed from parallel spins. With the full k-points, and relaxed only where that promised a gain, this state lies 1.1 meV per Gd or Pu atom below parallel spins. Relaxing this order promised next to no gain, so its structure is the one to which the parallel start relaxed. The list leaves out further states, from +0.2 up.", "The electrons with a U may settle in several states, and this is the lowest that a search found in this cell. A run that starts from free atoms' orbitals, with high parallel spins, ends instead in a metal. That lies 66 meV per atom above the lowest state that a search of the orbitals finds, with both on a starting guess that a learned potential had relaxed and DFT hadn't."]}}